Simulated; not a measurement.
{"reaction": "[Co(C₆H₅O₇)(H₂O)₃] ⇌ [Co(C₆H₄O₇)(H₂O)₃]⁻ + H⁺", "what": "Loss of a proton from Co(III) with 1 × citrate, at a net charge of 0", "ligand": {"name": "citrate", "as_a_neutral_molecule": "C₆H₈O₇", "SMILES_without_its_movable_protons,_and_with_its_donors_numbered": "[O-:1]C(CC([O-:4])=[O:5])(CC([O-:6])=[O:7])C([O-:2])=[O:3]"}, "about": "An equilibrium in water at 25 °C and infinite dilution, of the sort that decides what wet etches, cleans and polishes dissolve and keep in solution. A complex here has one central atom, and is given in its lowest form found, with whatever number of bound waters that has. Ions and ligands are crossed to fill series, so many of these species would really precipitate, polymerise or react further, or form too slowly to be seen, and none of that is considered.", "series": ["Loss of a proton from M(III) with 1 × citrate, at a net charge of 0", "Loss of a proton from Co(III) with 1 × L, at a net charge of 0", "Loss of a proton from Co(III) with n × citrate, at a net charge of +3 − 3n", "Loss of a proton from Co(III) with 1 × citrate, at a net charge of q"], "method": {"solvent": "There are two models of the water, both inside a continuum. The fuller one gives each solute 12 explicit outer waters, beyond any that are bound to its centre. The other has no outer waters. The continuum has no hydrogen bonds, and hydrates small or highly charged ions too weakly, so without outer waters a reaction that neutralises charge is often too favourable by many powers of ten.", "structures": "The learned potential OrbMol-v2, with a cheap continuum and corrections from DFT, searched the number of bound waters, the donors, the protons' places, the shape and the conformation. The lowest forms were then relaxed in B3LYP-D4 by PySCF, in C-PCM water with SMD's radii, with def2-SVP on H to F, def2-TZVP on heavier atoms (less the main groups' f functions), and diffuse functions on N, chalcogens and halogens. They were ranked by their free energy in ωB97M-V, the main method, less 8 kJ/mol for each bound water, which is our estimate of its gain from outer waters. The lowest was given outer waters, as were any close second and any likely form with one or two more bound waters, which may last only among outer ones. The lowest of those was then taken, by that method and the potential's vibrations, or by DFT's own where those were in doubt. It's used in every method. The model with no outer waters uses the form from which that cluster was begun, which needn't be its own lowest. Except under its clusters, a species is described below as it is with no outer waters.", "outer_waters": "The learned potential searched about 250 arrangements of the outer waters on that form, and B3LYP-D4 relaxed the whole of the likeliest cluster in which the solute keeps its protons and ligands. Its vibrations are from one-sided differences of DFT's forces, less the potential's estimate of their anharmonic error. A solute X has the chemical potential of X(H₂O)₁₂, less that of (H₂O)₁₂ at a twelfth of the liquid's concentration. One minimum so stands for the liquid's many arrangements. Bound waters may come off as it relaxes, which leaves more than 12 outer ones, and those further ones are subtracted at water's own chemical potential. The solute's conformation isn't searched again among the waters, so it may keep an inner hydrogen bond that they would really open. A free ligand, or an ion with only water's ligands, usually has the mean of two or three independent searches. Any CCSD(T) value with outer waters is ωB97M-V's, plus what CCSD(T) changes in the reaction without them, in which each proton is for this counted as H₃O⁺ less H₂O. There is none if a species has another form among the waters.", "free_energies": "All methods share the terms for nuclear motion: a rigid rotor with B3LYP-D4's unscaled harmonic vibrations, from differences of its forces, with Grimme's free-rotor entropy for modes under about 100 cm⁻¹. Small imaginary wavenumbers, which waters' nearly free turns often give, count as real. The terms include the spin's multiplicity and the symmetry number, which for a complex and its clusters is that of its donors on the nearest ideal polyhedron, halved if it's chiral and its ligand isn't. A linear complex has the whole molecule's, if that is larger. Other forms, conformers and orbital degeneracy aren't counted. Solutes are at 1 mol/L, and water is the pure liquid.", "stand_ins": "So it searched again, with a closed-shell element standing in for the centre, for the forms of [Co(C₆H₅O₇)(H₂O)₃], and for the forms and outer waters of [Co(C₆H₄O₇)(H₂O)₃]⁻. DFT relaxed both results with the real element, and the second was taken if it was clearly lower or a new form.", "energies": "Final energies are single points by PySCF, in the def2-TZVPD basis with density fitting, in SMD's continuum of water at 25 °C, with SMD18's radii for Br and I and at least 2 Å for each metal. Elements past Kr have def2's scalar-relativistic core potentials, and there is no other relativity, no spin–orbit coupling and no counterpoise correction. The second continuum is C-PCM, with 1.2 times the van der Waals radii (1.32 Å for H, and at least 2.4 Å for metals) and no surface tensions. The values in a vacuum are on the same structures. There most ions with two or more negative charges don't bind their last electrons, which only the basis holds in.", "water": "With outer waters, a water molecule's chemical potential is the step from (H₂O)₁₂ to (H₂O)₁₃, by the means of about 16 searches of each. Without them, it's that of one molecule in the continuum, at 55.34 mol/L.", "protons": "With outer waters, the proton's chemical potential is calculated, as the step from (H₂O)₁₂ to H⁺(H₂O)₁₂. Without them it isn't calculated: its hydration free energy is −1112.5 kJ/mol, which Tissandier and colleagues derived from measurements (as given by Kelly, Cramer and Truhlar, J. Phys. Chem. B 111, 408).", "properties": "Charges, spins and Wiberg's bond orders are of ωB97M-V's orbitals in SMD, in intrinsic atomic orbitals that are built on the free atoms' Hartree–Fock orbitals. The frontier levels are that calculation's too, where the lowest empty one is often a diffuse state, and the dipole is about the centre of mass.", "tests": "Of 464 species that were searched again with twice the starts, 13 came out over 14 kJ/mol lower with outer waters, which is 2.5 powers of ten in a constant, and 13 as much higher. The largest fall was 25 kJ/mol. Of 925 searches of outer waters on ions that had several, 1 ended over 25 kJ/mol above their middle one, or the lower of two. Such a stray is left out, but wouldn't be noticed in a complex with a ligand, which nearly always has only one. In 189 reactions with no outer waters, ωB97M-V/def2-QZVPPD was 2.9 kJ/mol from the main method on average (4.2% of their free energies' mean size). In 189 reactions with no outer waters, ωB97M-V by Psi4 was 0.9 kJ/mol from the main method on average (1.3% of their free energies' mean size).", "runs": "The runs below include those on rival forms, whose warnings needn't apply to the forms that are used."}, "results": [{"model": "with 12 outer waters", "equation": "[Co(C₆H₅O₇)(H₂O)₃] ⇌ [Co(C₆H₄O₇)(H₂O)₃]⁻ + H⁺", "known_error": "Against 183 pKa values of complexes and oxoacids that were measured, or follow from measured constants, ωB97M-V's values with 12 outer waters were 1.6 powers of ten off on average (26% of their mean size), with a mean error of −0.3. The other methods' average misses were: PBE0-D3(BJ) 2.2, r²SCAN-D4 2.6, CCSD(T) 2.1 (on 81). Between like-charged cases that differ only in the ion or the ligand, the 1548 changes were off by 55% of their measured mean size, and 90% of the 1221 of a power of ten or more had the right sign. Within one oxidation state, the 563 changes were off by 80% of their measured mean size, and 85% of the 362 of a power of ten or more had the right sign. The check of ωB97M-V, whose marks were 2 powers of ten, 50% and 85%, was missed. For the 50 with this case's charges, the mean error was −1.0, with a standard deviation of 2.2. For the 13 with this ligand, the mean error was −0.9, with a standard deviation of 1.4. Too few have this ion to give an error for those.", "scatter": "Independent searches of one solute's outer waters scatter by about 6 kJ/mol, which here is a standard deviation of about 1.4 in the value.", "pKa": {"ωB97M-V": 5.4, "PBE0-D3(BJ)": 5.3, "r²SCAN-D4": 4.7}, "agreement": "The 3 methods agree in sign, and span 0.7, or 13% of ωB97M-V's value. They share the structures and the model of the water, whose errors aren't in that spread."}, {"model": "with no outer waters", "equation": "[Co(C₆H₅O₇)(H₂O)₃] ⇌ [Co(C₆H₄O₇)(H₂O)₃]⁻ + H⁺", "known_error": "Against 184 pKa values of complexes and oxoacids that were measured, or follow from measured constants, ωB97M-V's values with no outer waters were 3.7 powers of ten off on average (61% of their mean size), with a mean error of −1.6. The other methods' average misses were: PBE0-D3(BJ) 3.7, r²SCAN-D4 3.6, LC-ωPBE-D3(BJ) 3.8, CCSD(T) 4.3 (on 98). Between like-charged cases that differ only in the ion or the ligand, the 1583 changes were off by 91% of their measured mean size, and 87% of the 1256 of a power of ten or more had the right sign. Within one oxidation state, the 564 changes were off by 118% of their measured mean size, and 85% of the 363 of a power of ten or more had the right sign. The check of ωB97M-V, whose marks were 2 powers of ten, 50% and 85%, was missed. For the 51 with this case's charges, the mean error was −1.4, with a standard deviation of 3.9. For the 13 with this ligand, the mean error was −1.4, with a standard deviation of 2.1. Too few have this ion to give an error for those.", "pKa": {"ωB97M-V": 5.3, "PBE0-D3(BJ)": 8.8, "r²SCAN-D4": 7.1, "LC-ωPBE-D3(BJ)": 8.5}, "agreement": "The 4 methods agree in sign, and span 3.5, or 66% of ωB97M-V's value. They share the structures and the model of the water, whose errors aren't in that spread.", "in_another_continuum": {"ωB97M-V in C-PCM": 6.1}}], "free_energy's_parts_kJ_per_mol": {"ωB97M-V energy in a vacuum": 1374.0, "ωB97M-V SMD solvation": -178.0, "the protons' cited hydration": -1112.5, "B3LYP-D4 nuclear motion, with spin and symmetry": -53.1, "total with no outer waters": 30.4, "ωB97M-V change to the model with outer waters": 0.2, "total with 12 outer waters": 30.6}, "species": [{"species": "[Co(C₆H₅O₇)(H₂O)₃]", "spin": "singlet", "spins_tried": ["singlet", "quintet"], "coordination_number": 6, "shape": "octahedral", "opposite_each_other": ["H₂O and alcohol O of C₆H₅O₇", "H₂O and carboxyl O (like atom 2) of C₆H₅O₇", "H₂O and carboxyl O (like atom 4) of C₆H₅O₇"], "bonds_to_the_centre": [{"donor": "alcohol O of C₆H₅O₇", "B3LYP-D4_lengths_Å": [1.842], "ωB97M-V_bond_orders": [0.53]}, {"donor": "carboxyl O (like atom 2) of C₆H₅O₇", "B3LYP-D4_lengths_Å": [1.869], "ωB97M-V_bond_orders": [0.45]}, {"donor": "carboxyl O (like atom 4) of C₆H₅O₇", "B3LYP-D4_lengths_Å": [1.874], "ωB97M-V_bond_orders": [0.44]}, {"donor": "H₂O", "B3LYP-D4_lengths_Å": [1.965, 1.967, 1.985], "ωB97M-V_bond_orders": [0.27, 0.28, 0.24]}], "ωB97M-V_charges_e": {"Co": 1.45, "C₆H₅O₇": -1.97, "H₂O, on average": 0.17}, "the_ligands'_movable_protons_are_on": {"carboxyl O (like atom 4)": 1}, "most_positive_proton": {"on": "O", "ωB97M-V_charge_e": 0.446, "B3LYP-D4_bond_length_Å": 0.973}, "ωB97M-V_levels_eV": {"highest filled": -9.807, "lowest empty": -0.098}, "ωB97M-V_dipole_D": 18.82, "ωB97M-V_SMD_solvation_energy_kJ_per_mol": -246.1, "B3LYP-D4_zero_point_energy_kJ_per_mol": 519.6, "symmetry_number": 0.5, "searched": {"relaxations by the learned potential": 868, "constitutions ranked by DFT": 96, "forms that DFT began to relax": 25}, "B3LYP-D4_harmonic_wavenumbers_cm⁻¹": "60 71 72 78 84 111 147 166 179 189 196 204 209 225 254 265 289 299 325 338 362 378 414 424 448 457 468 527 554 574 596 610 623 626 654 686 736 745 762 768 769 827 867 904 907 940 961 1038 1071 1104 1170 1201 1264 1296 1321 1341 1362 1375 1391 1401 1509 1581 1589 1624 1640 1694 1750 2869 3059 3061 3121 3153 3716 3720 3726 3788 3791 3796", "B3LYP-D4_atoms_Å": "Co 0.000 0.000 0.000; O -0.326 -0.369 -1.775; C -0.333 0.873 -2.464; C 1.111 1.321 -2.723; C 2.033 1.326 -1.512; O 1.652 0.793 -0.391; O 3.162 1.819 -1.618; C -1.092 0.710 -3.790; C -2.482 0.115 -3.660; O -3.407 0.414 -4.399; O -2.638 -0.802 -2.713; C -1.019 1.906 -1.539; O -0.921 1.602 -0.278; O -1.576 2.921 -1.947; H 1.561 0.622 -3.447; H 1.142 2.321 -3.182; H -0.517 0.019 -4.430; H -1.161 1.670 -4.315; O 0.252 0.436 1.920; O 0.951 -1.690 0.314; O -1.657 -0.929 0.507; H -1.769 -0.862 -2.191; H 0.261 1.397 2.071; H 1.099 0.109 2.269; H 1.821 -1.681 -0.122; H 0.480 -2.459 -0.053; H -1.844 -0.825 1.456; H -2.435 -0.568 0.045", "its_clusters_with_outer_waters": [{"hydrogen_bonds_given_to_the_outer_waters": 6, "hydrogen_bonds_taken_from_them": 6, "ωB97M-V_charge_on_them_e": 0.18, "B3LYP-D4_bonds_to_the_centre_Å": {"alcohol O of C₆H₅O₇": [1.866], "carboxyl O (like atom 2) of C₆H₅O₇": [1.88], "carboxyl O (like atom 4) of C₆H₅O₇": [1.885], "H₂O": [1.926, 1.954, 1.956]}, "ωB97M-V_chemical_potential_less_that_with_no_outer_waters_kJ_per_mol": -46.3}], "the_first_cluster's_B3LYP-D4_atoms_Å": "Co 0.000 0.000 0.000; O -0.017 -0.688 -1.735; C 0.169 0.412 -2.620; C 1.662 0.759 -2.704; C 2.364 0.905 -1.360; O 1.732 0.694 -0.261; O 3.567 1.226 -1.337; C -0.399 0.029 -3.996; C -1.859 -0.380 -3.943; O -2.671 -0.092 -4.809; O -2.220 -1.102 -2.889; C -0.611 1.607 -2.025; O -0.786 1.534 -0.750; O -1.037 2.538 -2.715; H 2.181 -0.047 -3.247; H 1.822 1.685 -3.276; H 0.169 -0.837 -4.373; H -0.284 0.852 -4.711; O 0.025 0.900 1.737; O 0.789 -1.612 0.774; O -1.733 -0.774 0.327; H -1.428 -1.144 -2.245; H -0.879 1.036 2.153; H 0.662 0.497 2.369; H 1.445 -1.335 1.467; H 1.284 -2.107 0.068; H -1.776 -1.216 1.226; H -2.463 -0.097 0.289; O 4.382 0.718 1.332; H 4.111 0.952 0.411; H 4.728 1.540 1.709; O -3.701 2.839 -1.727; H -4.167 2.305 -2.414; H -2.776 2.886 -2.046; O 2.248 -0.388 2.656; H 2.558 -0.799 3.476; H 3.041 0.035 2.232; O -5.000 1.135 -3.524; H -5.136 0.419 -2.866; H -4.294 0.775 -4.095; O -1.756 -2.051 2.653; H -1.994 -1.461 3.412; H -0.818 -2.263 2.780; O -4.815 -0.920 -1.615; H -5.334 -1.737 -1.562; H -3.961 -1.172 -2.019; O -1.847 4.208 2.416; H -0.922 4.106 2.079; H -1.762 4.677 3.259; O -2.535 -0.289 4.596; H -2.512 0.480 3.977; H -1.854 -0.101 5.260; O -2.390 1.549 2.595; H -2.995 1.338 1.852; H -2.281 2.535 2.590; O 1.822 -2.635 -1.478; H 1.486 -3.508 -1.728; H 1.156 -1.986 -1.816; O -3.820 0.914 0.235; H -4.354 0.245 -0.245; H -3.716 1.651 -0.421; O 0.640 3.631 1.377; H 1.384 3.857 1.956; H 0.545 2.657 1.456"}, {"species": "[Co(C₆H₄O₇)(H₂O)₃]⁻", "spin": "singlet", "spins_tried": ["singlet", "quintet"], "coordination_number": 6, "shape": "octahedral", "opposite_each_other": ["H₂O and alcohol O of C₆H₄O₇", "H₂O and carboxyl O (like atom 2) of C₆H₄O₇", "H₂O and carboxyl O (like atom 4) of C₆H₄O₇"], "bonds_to_the_centre": [{"donor": "alcohol O of C₆H₄O₇", "B3LYP-D4_lengths_Å": [1.813], "ωB97M-V_bond_orders": [0.59]}, {"donor": "carboxyl O (like atom 2) of C₆H₄O₇", "B3LYP-D4_lengths_Å": [1.864], "ωB97M-V_bond_orders": [0.45]}, {"donor": "carboxyl O (like atom 4) of C₆H₄O₇", "B3LYP-D4_lengths_Å": [1.892], "ωB97M-V_bond_orders": [0.41]}, {"donor": "H₂O", "B3LYP-D4_lengths_Å": [1.97, 1.97, 2.002], "ωB97M-V_bond_orders": [0.26, 0.29, 0.22]}], "ωB97M-V_charges_e": {"Co": 1.43, "C₆H₄O₇": -2.85, "H₂O, on average": 0.14}, "most_positive_proton": {"on": "O", "ωB97M-V_charge_e": 0.444, "B3LYP-D4_bond_length_Å": 0.973}, "ωB97M-V_levels_eV": {"highest filled": -9.219, "lowest empty": 0.264}, "ωB97M-V_dipole_D": 21.57, "ωB97M-V_SMD_solvation_energy_kJ_per_mol": -424.0, "B3LYP-D4_zero_point_energy_kJ_per_mol": 484.7, "symmetry_number": 0.5, "searched": {"relaxations by the learned potential": 1064, "constitutions ranked by DFT": 120, "forms that DFT began to relax": 36}, "other_forms": [{"form": "[Co(C₆H₅O₇)(OH)(H₂O)₂]⁻", "spin": "singlet", "shape": "octahedral", "donors": {"alcohol O of C₆H₅O₇": 1, "carboxyl O (like atom 4) of C₆H₅O₇": 1, "carboxyl O (like atom 2) of C₆H₅O₇": 1, "H₂O": 2, "OH": 1}, "the_ligands'_movable_protons_are_on": {"carboxyl O (like atom 4)": 1}, "free_energy_above_it_with_no_outer_waters_kJ_per_mol": {"ωB97M-V": 1.8, "PBE0-D3(BJ)": -2.5, "r²SCAN-D4": 1.7, "LC-ωPBE-D3(BJ)": -0.5}}, {"form": "[Co(C₆H₅O₇)(OH)(H₂O)₂]⁻", "spin": "quintet", "shape": "octahedral", "donors": {"alcohol O of C₆H₅O₇": 1, "carboxyl O (like atom 4) of C₆H₅O₇": 1, "carboxyl O (like atom 2) of C₆H₅O₇": 1, "OH": 1, "H₂O": 2}, "the_ligands'_movable_protons_are_on": {"carboxyl O (like atom 4)": 1}, "free_energy_above_it_with_no_outer_waters_kJ_per_mol": {"ωB97M-V": 36.0, "PBE0-D3(BJ)": -7.4, "r²SCAN-D4": 25.3, "LC-ωPBE-D3(BJ)": 31.2}}], "B3LYP-D4_harmonic_wavenumbers_cm⁻¹": "39 66 86 90 114 120 122 148 160 180 197 218 224 234 253 294 299 316 334 354 372 398 418 423 437 460 469 526 562 565 586 609 629 643 696 710 733 743 750 762 824 872 909 931 939 942 1011 1077 1097 1181 1197 1260 1299 1323 1344 1375 1388 1401 1415 1551 1580 1587 1592 1619 1678 3055 3060 3111 3113 3140 3721 3733 3769 3793 3804", "B3LYP-D4_atoms_Å": "Co 0.000 0.000 0.000; O 0.027 1.455 1.080; C -0.845 1.193 2.154; C -0.041 0.406 3.205; C 0.740 -0.790 2.644; O 0.824 -1.016 1.367; O 1.318 -1.538 3.447; C -1.410 2.524 2.631; C -2.213 3.275 1.549; O -2.391 2.741 0.410; O -2.667 4.402 1.877; C -1.990 0.267 1.696; O -1.690 -0.444 0.651; O -3.055 0.149 2.302; H 0.712 1.082 3.644; H -0.667 0.041 4.034; H -2.062 2.382 3.506; H -0.581 3.173 2.955; O 1.770 0.424 -0.753; O -0.096 -1.555 -1.256; O -0.868 1.205 -1.295; H 1.795 1.318 -1.135; H -1.500 0.747 -1.875; H 0.768 -1.976 -1.408; H -1.413 1.800 -0.698; H 2.455 0.415 -0.062; H -0.673 -2.261 -0.919", "forms_compared_with_outer_waters": {"about": "Each is from its own search, and as DFT left it. Their free energies are by ωB97M-V and the learned potential's vibrations, and are unsure by about 10 kJ/mol. ", "forms": [{"form": "[Co(C₆H₄O₇)(H₂O)₃]⁻", "spin": "singlet", "shape": "octahedral", "donors": {"alcohol O of C₆H₄O₇": 1, "carboxyl O (like atom 4) of C₆H₄O₇": 1, "carboxyl O (like atom 2) of C₆H₄O₇": 1, "H₂O": 3}, "free_energy_kJ_per_mol": 0}, {"form": "[Co(C₆H₅O₇)(OH)(H₂O)₂]⁻", "spin": "singlet", "shape": "octahedral", "donors": {"alcohol O of C₆H₅O₇": 1, "carboxyl O (like atom 4) of C₆H₅O₇": 1, "carboxyl O (like atom 2) of C₆H₅O₇": 1, "H₂O": 2, "OH": 1}, "the_ligands'_movable_protons_are_on": {"carboxyl O (like atom 4)": 1}, "free_energy_kJ_per_mol": 10}]}, "its_clusters_with_outer_waters": [{"hydrogen_bonds_given_to_the_outer_waters": 5, "hydrogen_bonds_taken_from_them": 8, "ωB97M-V_charge_on_them_e": -0.15, "B3LYP-D4_bonds_to_the_centre_Å": {"alcohol O of C₆H₄O₇": [1.834], "carboxyl O (like atom 2) of C₆H₄O₇": [1.872], "carboxyl O (like atom 4) of C₆H₄O₇": [1.893], "H₂O": [1.95, 1.963, 1.996]}, "ωB97M-V_chemical_potential_less_that_with_no_outer_waters_kJ_per_mol": -53.2}], "the_first_cluster's_B3LYP-D4_atoms_Å": "Co 0.000 0.000 0.000; O -0.040 1.691 0.711; C -0.757 1.623 1.924; C 0.205 1.128 3.023; C 1.104 -0.042 2.625; O 1.070 -0.575 1.452; O 1.906 -0.468 3.481; C -1.359 2.992 2.235; C -2.501 3.393 1.301; O -2.532 2.920 0.120; O -3.359 4.202 1.746; C -1.866 0.564 1.782; O -1.561 -0.383 0.959; O -2.928 0.583 2.413; H 0.883 1.951 3.296; H -0.329 0.842 3.943; H -1.716 3.030 3.273; H -0.563 3.749 2.140; O 1.591 0.378 -1.062; O -0.127 -1.855 -0.725; O -1.122 0.684 -1.458; H 1.502 1.252 -1.555; H -1.827 0.004 -1.646; H 0.468 -1.988 -1.510; H -1.579 1.452 -1.054; H 2.429 0.445 -0.522; H -1.045 -1.976 -1.053; O -0.587 4.206 -1.402; H -1.079 4.694 -2.079; H -1.274 3.726 -0.884; O 4.236 -1.190 2.271; H 4.182 -2.090 1.916; H 3.378 -1.049 2.747; O 3.865 0.659 0.318; H 4.662 0.717 -0.229; H 4.051 -0.035 1.006; O -4.825 2.059 -0.974; H -4.723 2.046 -1.938; H -3.969 2.427 -0.624; O -3.229 5.276 4.249; H -3.265 4.878 3.342; H -3.902 5.973 4.237; O -5.725 4.462 0.344; H -4.874 4.429 0.845; H -5.662 3.670 -0.225; O -2.775 -1.400 -1.609; H -3.481 -1.141 -0.957; H -3.235 -1.675 -2.415; O 2.332 2.955 0.926; H 1.453 2.499 0.844; H 2.979 2.234 0.783; O -4.620 -0.458 0.171; H -4.135 -0.257 0.995; H -4.762 0.427 -0.244; O 1.708 -1.851 -2.697; H 1.851 -0.954 -2.321; H 1.358 -1.699 -3.589; O 1.401 2.639 -2.392; H 1.169 2.443 -3.312; H 0.654 3.196 -2.051; O 2.502 4.081 3.404; H 2.995 4.906 3.279; H 2.459 3.674 2.501"}], "run_times": ["a search by a learned potential (OrbMol-v2, with a cheap continuum), with single points and forces by B3LYP-D4 in C-PCM water in PySCF, 3 runs (33 to 34 atoms): 1,902 to 3,638 s each on 16 vCPUs (AMD EPYC, Intel Xeon).", "relaxation of the likeliest forms by B3LYP-D4 in C-PCM water, in PySCF, 7 runs (27 to 31 atoms): 1,278 to 4,523 s each on 16 vCPUs (AMD EPYC).", "a search by a learned potential (OrbMol-v2, with a cheap continuum and a closed-shell stand-in for the centre), with single points and forces by B3LYP-D4 in C-PCM water in PySCF, 3 runs (33 to 34 atoms): 2,032 to 4,617 s each on 16 vCPUs (AMD EPYC).", "a search by a learned potential, with no result as it passed its time limit: 5,404 s on 16 vCPUs (AMD EPYC).", "a search by a learned potential (OrbMol-v2, with a cheap continuum), with single points and forces by B3LYP-D4 in C-PCM water in PySCF (34 atoms): 3,641 s on 32 vCPUs (AMD EPYC).", "a search by a learned potential (OrbMol-v2, with a cheap continuum), with single points by B3LYP-D4 in C-PCM water in PySCF (3 atoms): 18 s on 8 vCPUs (AMD EPYC).", "relaxation of the likeliest forms by B3LYP-D4 in C-PCM water, in PySCF (3 atoms): 17 s on 4 vCPUs (AMD EPYC).", "vibrations by B3LYP-D4 in C-PCM water, in PySCF (3 atoms): 5 s on 4 vCPUs (AMD EPYC).", "def2-TZVPD single points in PySCF, in four functionals in SMD water, and in ωB97M-V also in C-PCM and a vacuum (3 atoms): 11 s on 4 vCPUs (AMD EPYC).", "def2-TZVPD single points in PySCF, in four functionals in SMD water, and in ωB97M-V also in C-PCM and a vacuum, 20 runs (24 to 31 atoms): 1,213 to 3,891 s each on 8 vCPUs (AMD EPYC, Intel Xeon).", "vibrations by B3LYP-D4 in C-PCM water, in PySCF, 3 runs (27 to 28 atoms): 1,399 to 2,480 s each on 16 vCPUs (AMD EPYC, Intel Xeon).", "a search of outer waters by a learned potential (OrbMol-v2, with a cheap continuum), 3 runs (63 to 64 atoms): 817 to 1,975 s each on 32 vCPUs (AMD EPYC, Intel Xeon).", "relaxation with outer waters by B3LYP-D4 in C-PCM water, in PySCF, 5 runs (63 to 64 atoms): 1,183 to 2,903 s each on 32 vCPUs (AMD EPYC, Intel Xeon).", "vibrations with outer waters by B3LYP-D4 in C-PCM water, in PySCF, 8 runs (63 to 64 atoms): 3,821 to 9,023 s each on 32 vCPUs (AMD EPYC, Intel Xeon).", "def2-TZVPD single points in PySCF, in three functionals in SMD water (64 atoms): 2,185 s on 60 vCPUs (AMD EPYC).", "vibrations by B3LYP-D4 in C-PCM water, in PySCF (27 atoms): 1,462 s on 32 vCPUs (AMD EPYC).", "a search of outer waters by a learned potential (OrbMol-v2, with a cheap continuum), with a closed-shell stand-in for the centre, 2 runs (63 atoms): 1,089 to 1,798 s each on 32 vCPUs (AMD EPYC, Intel Xeon).", "def2-TZVPD single points in PySCF, in three functionals in SMD water, 2 runs (63 atoms): 2,925 to 2,981 s each on 32 vCPUs (AMD EPYC, Intel Xeon)."]}